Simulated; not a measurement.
{"formula": "CsCeS2F", "space_group": "P2_1/m", "property": "effective masses", "method": {"name": "r²SCAN+rVV10 without spin–orbit coupling or phonons, as the bare bands' conductivity masses, averaged over each edge's carriers at 300 K", "program": "The DFT code and BoltzTraP2 26.3.1"}, "notes": ["A carrier's mass is the harmonic mean over directions.", "The distance to the next band is the least at one k-point, among the states within 0.1 eV of the edge.", "A density-of-states mass gives the effective density of states at 300 K, and can lie under the conductivity mass where a band isn't parabolic.", "Values are capped at 50 mₑ. A heavier mass is only rough, and the interpolation's noise can make it far too light.", "Coordinates of k are in the reciprocal axes of the conventional cell.", "The remaining notes are on the crystal's structure and ground state.", "The gap in r²SCAN+rVV10 is typically 20 to 30% too narrow, by our tests."], "caution": "Some of these results are doubtful; see the notes after them.", "structure": {"cell": {"a": 8.186, "b": 4.132, "c": 9.173, "beta": 106.51}, "sites": [["Cs", "2e", 0.2055, 0.25, 0.3073], ["Ce", "2e", 0.3223, 0.25, 0.8264], ["S", "2e", 0.6618, 0.25, 0.3561], ["S", "2e", 0.6716, 0.25, 0.9695], ["F", "2e", 0.0512, 0.25, 0.7681]], "relaxed_in": "r²SCAN+rVV10", "starting_structure": "a calculated one from the Alexandria database"}, "values": {"electron_mass_mₑ": "over 50", "electron_masses_by_direction_mₑ": {"along b": 43, "at 10° from [101]": "over 50", "at 16° from [10−1]": "over 50"}, "electron_density_of_states_mass_mₑ": 29, "effective_density_of_conduction_states_at_300_K_per_cm3": 3.9e+21, "conduction_bottom_at": "zone-boundary point k = (0.5, 0, 0)", "distance_to_the_next_conduction_band_eV": 0.0, "hole_mass_mₑ": 3.9, "hole_masses_by_direction_mₑ": {"along c": 2.2, "along b": 3.1, "normal to the bc plane": "over 50"}, "hole_density_of_states_mass_mₑ": 8.3, "effective_density_of_valence_states_at_300_K_per_cm3": 6e+20, "valence_top_at": "Γ", "distance_to_the_next_valence_band_eV": 0.03}, "ground_state": {"method": "r²SCAN+rVV10", "program": "dft", "energy_above_hull_meV_per_atom": 56, "magnetic_order": "none"}, "notes_on_the_results": {"notes": ["The conduction band comes within 0.02 eV of its bottom at Γ too.", "Electrons, whose edge lies at the zone-boundary point k = (0.5, 0, 0): 43.3 mₑ along b, 1900 at 10° from [101] and 7300 at 16° from [10−1], with a harmonic mean of 130. Their band comes within 0.02 eV of that edge at Γ, where the gap counts as direct. Their density-of-states mass, with all bands and valleys, is 29.1 mₑ. At the edge's own wavevector, the next band lies 0.05 eV higher. Among the states within 0.1 eV of the edge, that vertical distance falls to zero.", "Holes, whose edge lies at Γ: 2.23 mₑ along c, 3.06 along b and 290 normal to the bc plane, with a harmonic mean of 3.85. Their density-of-states mass, with all bands and valleys, is 8.31 mₑ. At the edge's own wavevector, the next band lies 0.17 eV lower. Among the states within 0.1 eV of the edge, that vertical distance falls to about 0.03 eV.", "HSE06 puts the conduction bottom at zone-boundary point k = (0, 0.5, 0.5), so the electrons' masses may differ from these.", "The conduction band may be cerium's 4f, which r²SCAN misplaces."], "on_the_method": {"known_error": "We have no test on bands as narrow as its electrons' and holes', whose masses depend strongly on the functional, and whose real carriers often hop as small polarons."}}, "run_times": {"this_property": ["r²SCAN+rVV10 single point with band energies, 5 runs (10 atoms, 36 k-points): from 9 s (bands at 56 k-points) to 14 s (bands at 320 k-points) on 16 vCPUs (AMD EPYC), summing to 59 s.", "r²SCAN+rVV10 single point with band energies (10 atoms, 36 k-points, bands at 1 k-point): 9 s on 4 vCPUs (AMD EPYC).", "BoltzTraP2, band interpolation and Boltzmann transport (10 atoms, 17 bands, 517 irreducible k-points): 8 s on 4 vCPUs (AMD EPYC).", "Together these used 17 vCPU-minutes."]}}